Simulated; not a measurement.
{"formula": "GaSn", "space_group": "Pm-3m", "property": "orbital make-up of the electronic states", "method": {"name": "r²SCAN, with Löwdin's projections of the states", "program": "our DFT code", "known_error": "In our tests on 61 crystals, our DFT code and VASP agreed within 0.05 eV on a centre and 1 point on a share nine times in ten, but another choice of orbitals often changes a share by 10 to 60% of itself, and typically moves a centre by 0.1 eV, or by 0.3 for an early metal's d and 0.7 for a metal's p."}, "notes": ["Our DFT code projects the states on free atoms' orbitals, made orthogonal by Löwdin's method, and our own script averages over energy, so counts and shares are approximate.", "A shell's centre is the mean energy of the middle 80% of its filled states, over all its element's atoms, and its marks are the means around their 10% and 90% points. Its count includes its share of the bonds, so a formally empty shell has one too.", "Energies are from the Fermi level, and states are counted down to −17 eV. A shell may have gaps between its marks, so its centre is a mean and needn't be a level. Weight in a distant band can pull a mark far out, and the centre too.", "Densities of states are of both spins, and are converged to about 5%, except beside narrow peaks and in dips. Those at the Fermi level are averaged over about 0.1 eV, so beside a steep edge they take in its tail.", "The rest of the states lies in shells that aren't named, such as most elements' outer s, or in no orbital, as between the atoms.", "These states are calculated without spin–orbit coupling, which would split Sn 5p.", "The remaining notes are on the crystal's structure and ground state.", "r²SCAN puts grey tin, the reference for Sn, about 0.1 eV per atom too far below white tin, the metal (against the real difference in Mehl et al., arXiv:2010.07168). So a metal's formation energy can be about 0.1 eV too high for each Sn atom, as our fit to measured intermetallics also finds, with a wide scatter. That changes its energy above the hull only where elemental Sn is a competing phase."], "structure": {"cell": {"a": 3.574}, "sites": [["Ga", "1a", 0, 0, 0], ["Sn", "1b", 0.5, 0.5, 0.5]], "relaxed_in": "r²SCAN", "starting_structure": "a calculated one from the Alexandria database"}, "values": {"filled_shells": {"Ga 4s": {"electrons_per_atom": 1.5, "centre_eV": -5.05, "lower_mark_eV": -9.3, "upper_mark_eV": -1.2}, "Ga 4p": {"electrons_per_atom": 1.7, "centre_eV": -4.23, "lower_mark_eV": -9.4, "upper_mark_eV": -0.6}, "Sn 5s": {"electrons_per_atom": 1.5, "centre_eV": -6.46, "lower_mark_eV": -10.1, "upper_mark_eV": -1.8}, "Sn 5p": {"electrons_per_atom": 2.2, "centre_eV": -3.5, "lower_mark_eV": -8.4, "upper_mark_eV": -0.6}}, "states_at_the_fermi_level_per_eV_per_atom": 0.49, "mean_states_per_eV_per_atom_in_ranges_from_the_fermi_level": {"−1.5 to 0 eV": 0.43, "−0.3 to 0 eV": 0.45, "0 to 0.3 eV": 0.48, "0 to 1.5 eV": 0.5}, "shares_at_the_fermi_level_percent": {"Sn 5p": 43, "Ga 4p": 34, "Ga 4s": 12, "Sn 5s": 8, "the rest": 3}, "states_at_the_fermi_level_per_eV_per_atom_of_its_element": {"Ga 4s": 0.12, "Ga 4p": 0.33, "Sn 5s": 0.082, "Sn 5p": 0.42}}, "ground_state": {"method": "r²SCAN", "program": "our DFT code", "energy_above_hull_meV_per_atom": 231, "magnetic_order": "none"}, "notes_on_the_results": {"notes": ["Within 1.5 eV of the Fermi level the density of states, per eV and atom and averaged over about 0.1 eV, is highest (0.51) at +0.40 eV. Within 1.5 eV of the Fermi level it is lowest (0.42) at −1.40 eV."]}, "run_times": {"this_property": ["Our DFT code, r²SCAN single point with density of states (2 atoms, 10×10×10 k-mesh, 18×18×18 k-mesh for the density of states): 6 s on 4 vCPUs (AMD EPYC)."]}}